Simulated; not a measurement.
{"formula": "Ba2Au2AsP", "space_group": "P-6m2", "property": "plasma frequency and Fermi velocity", "method": {"name": "r²SCAN+rVV10", "program": "The DFT code and BoltzTraP2 26.3.1", "known_error": "In our tests on 28 metals, its plasma frequencies missed the measured ones by 13% in the median and were mostly too high, most of all in the magnets Fe and FeSn, at 1.7 and 2.6 times the measured."}, "notes": ["The sums over the Fermi surface are at 300 K, without spin–orbit coupling. The plasma frequency is Drude's, unscreened. All electrons are taken to have one mean free path λ, which isn't calculated. Correlations that make electrons heavier are left out."], "caution": "Some of these results are doubtful; see the notes after them.", "structure": {"cell": {"a": 4.488, "c": 9.024}, "sites": [["Ba", "2g", 0, 0, 0.2458], ["Au", "1c", "1/3", "2/3", 0], ["Au", "1f", "2/3", "1/3", 0.5], ["As", "1d", "1/3", "2/3", 0.5], ["P", "1e", "2/3", "1/3", 0]], "relaxed_in": "r²SCAN+rVV10", "starting_structure": "a calculated one from the Open Quantum Materials Database"}, "values": {"plasma_frequency_eV": 1.12, "rms_fermi_velocity_1e5_m_per_s": 4.66, "resistivity_times_mean_free_path_1e-16_ohm_m2": 218, "lowest_plasma_frequency_eV": 0.41, "highest_plasma_frequency_eV": 1.34, "resistivity_times_mean_free_path_along_best_axis_1e-16_ohm_m2": 161, "resistivity_times_mean_free_path_along_worst_axis_1e-16_ohm_m2": 723}, "ground_state": {"method": "r²SCAN+rVV10", "program": "dft", "energy_above_hull_meV_per_atom": 6, "magnetic_order": "none"}, "notes_on_the_results": {"notes": ["The plasma frequency is 1.34 eV in the ab plane and 0.41 along c, with a root mean square of 1.12. On their own k-mesh, these sums have 0.058 states per eV and atom at the Fermi level.", "The resistivity times λ is 161 × 10⁻¹⁶ Ω m² in the ab plane and 723 along c, with a harmonic mean of 218.", "These figures aren't quite converged: between the two densest k-meshes that were used, the lowest, the middle and the highest plasma frequency differ by 0.00, 0.05 and 0.05 eV, and their root mean square by 3%.", "A check of the slopes at some points suggests that the interpolation makes the plasma frequency about 4% too low.", "In this method it has few carriers, whose number rests on a slight overlap of the bands, so these figures are only rough.", "The remaining notes are on the crystal's structure and ground state.", "The ground state's bands, in r²SCAN+rVV10, touch or overlap only slightly, and that functional can close a real gap."]}, "run_times": {"this_property": ["r²SCAN+rVV10 single point with band energies, 2 runs (6 atoms, 196 k-points): 18 s (bands at 48 k-points) and 29 s (bands at 135 k-points) on 4 vCPUs (AMD EPYC).", "r²SCAN+rVV10 single point with band energies, 19 runs (6 atoms, 196 k-points): from 8 s (bands at 320 k-points) to 36 s (bands at 1,764 k-points) on 16 vCPUs (AMD EPYC), summing to 6.8 min.", "BoltzTraP2, band interpolation and Boltzmann transport, 5 runs (6 atoms, 6 bands): from 4 s (48 irreducible k-points) to 40 s (1,771 irreducible k-points) on 4 vCPUs (AMD EPYC), summing to 58 s.", "BoltzTraP2, band interpolation and Boltzmann transport, 2 runs (6 atoms, 6 bands): 2.0 min (4,500 irreducible k-points) and 17 min (12,348 irreducible k-points) on 32 vCPUs (AMD EPYC).", "Together these used 12 vCPU-hours."]}}